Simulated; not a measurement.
{"formula": "CrMn2ZnN", "space_group": "P4/mmm", "property": "plasma frequency and Fermi velocity", "method": {"name": "r²SCAN", "program": "The DFT code and BoltzTraP2 26.3.1", "known_error": "In our tests on 28 metals, its plasma frequencies missed the measured ones by 13% in the median and were mostly too high, most of all in the magnets Fe and FeSn, at 1.7 and 2.6 times the measured."}, "notes": ["BoltzTraP2 interpolated the bands from 168 irreducible k-points. The sums over the Fermi surface are at 300 K, without spin–orbit coupling. The plasma frequency is Drude's, unscreened. All electrons are taken to have one mean free path λ, which isn't calculated. Correlations that make electrons heavier are left out.", "These are the figures of the magnetic order that is given, and can change much with that order.", "The remaining notes are on the crystal's structure and ground state.", "A non-collinear magnetic order, of which none was calculated, may be lower.", "r²SCAN can give a metal moments that are too large, or that the real one lacks, and can choose the wrong order.", "r²SCAN's large moments on Mn made several metals' volumes over 5% too large in our tests."], "caution": "The crystal's structure or ground state is in some doubt; see the notes after the results.", "structure": {"cell": {"a": 3.987, "c": 3.878}, "sites": [["Cr", "1a", 0, 0, 0], ["Mn", "2e", 0, 0.5, 0.5], ["Zn", "1c", 0.5, 0.5, 0], ["N", "1b", 0, 0, 0.5]], "relaxed_in": "r²SCAN", "starting_structure": "a calculated one from the Alexandria database"}, "values": {"plasma_frequency_eV": 2.02, "rms_fermi_velocity_1e5_m_per_s": 3.39, "resistivity_times_mean_free_path_1e-16_ohm_m2": 42.6, "lowest_plasma_frequency_eV": 1.8, "highest_plasma_frequency_eV": 2.39, "resistivity_times_mean_free_path_along_best_axis_1e-16_ohm_m2": 32.3, "resistivity_times_mean_free_path_along_worst_axis_1e-16_ohm_m2": 50.6}, "ground_state": {"method": "r²SCAN", "program": "dft", "energy_above_hull_meV_per_atom": 48, "magnetic_order": "antiferromagnetic", "kind_of_order_is_decided_in_this_method": false}, "notes_on_the_results": {"notes": ["The plasma frequency is 1.80 eV in the ab plane and 2.39 along c, with a root mean square of 2.02. On their own k-mesh, these sums have 0.17 states per eV and atom at the Fermi level.", "The resistivity times λ is 50.6 × 10⁻¹⁶ Ω m² in the ab plane and 32.3 along c, with a harmonic mean of 42.6.", "The remaining notes are on the crystal's structure and ground state.", "The magnetic order is undecided, since the lowest states are too close to rank with confidence.", "In its magnetic order, a distortion shifts atoms by up to 0.07 Å, which is averaged out in the structure that is given."]}, "run_times": {"this_property": ["r²SCAN single point with band energies, 3 runs (10 atoms, 810 k-points, spin-polarised): from 15 s (bands at 72 k-points) to 35 s (bands at 320 k-points) on 16 vCPUs (AMD EPYC), summing to 70 s.", "BoltzTraP2, band interpolation and Boltzmann transport, 2 runs (10 atoms, 10 bands): 5 s (168 irreducible k-points) and 6 s (72 irreducible k-points) on 4 vCPUs (AMD EPYC).", "Together these used 19 vCPU-minutes."]}}